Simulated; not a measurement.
{"formula": "Li2CaZrCl8", "space_group": "P-1", "property": "band gap", "method": {"name": "HSE06, without phonons or spin–orbit coupling, but for the values that name the coupling", "program": "dft"}, "notes": ["HSE06's band edges were sought on its k-mesh, at points where the ground state's bands lie at or near their edges, and where its own levels pointed to a narrower gap. So a place that symmetry doesn't fix is usually taken from those bands, and is only rough.", "Coordinates of k are in the reciprocal axes of the conventional cell."], "structure": {"cell": {"a": 6.342, "b": 6.386, "c": 7.908, "alpha": 72.54, "beta": 89.09, "gamma": 78.55}, "sites": [["Li", "2i", 0.4583, 0.3523, 0.184], ["Ca", "1a", 0, 0, 0], ["Zr", "1b", 0, 0, 0.5], ["Cl", "2i", 0.1219, 0.2246, 0.6697], ["Cl", "2i", 0.1013, 0.2531, 0.2111], ["Cl", "2i", 0.3588, 0.7615, 0.5361], ["Cl", "2i", 0.3924, 0.7404, 0.0608]], "relaxed_in": "r²SCAN+rVV10", "starting_structure": "a calculated one from the Alexandria database"}, "values": {"band_gap_eV": 4.4, "gap_type": "indirect", "valence_top_at": "Γ", "conduction_bottom_at": "zone-boundary point k = (0, 0.5, 0)", "least_direct_gap_eV": 4.52, "least_direct_gap_at": "near k = (−0.06, 0.46, 0.03)", "band_gap_with_spin_orbit_eV": 4.39}, "ground_state": {"method": "r²SCAN+rVV10", "program": "dft", "energy_above_hull_meV_per_atom": 48, "band_gap_eV": 3.49, "magnetic_order": "none"}, "notes_on_the_results": {"notes": ["The gap with spin–orbit coupling is HSE06's, less the 0.01 eV that the coupling takes from the gap in r²SCAN on this structure."], "on_the_method": {"known_error": "In our tests on ten ionic halides to which it gave 4 to 6 eV, HSE06 was 1.1 to 2.6 eV narrower than the measured band gap."}}, "run_times": {"this_property": ["HSE06 single point with band energies (12 atoms, 18 k-points, bands at 9 k-points): 25 s on 16 vCPUs (Intel Xeon).", "r²SCAN single point (12 atoms, 36 k-points): 15 s on 4 vCPUs (Intel Xeon).", "r²SCAN single point (12 atoms, 144 k-points): 17 s on 16 vCPUs (Intel Xeon).", "r²SCAN single point with band energies, 2 runs (12 atoms, 36 k-points): 8 s (bands at 45 k-points) and 18 s (bands at 100 k-points) on 16 vCPUs (Intel Xeon).", "r²SCAN single point with band energies (12 atoms, 36 k-points, bands at 15 k-points): 15 s on 4 vCPUs (Intel Xeon).", "r²SCAN+SOC single point with band energies (12 atoms, 36 k-points, with a search for the band edges over many further k-points): 14 s on 16 vCPUs (Intel Xeon).", "Together these used 24 vCPU-minutes.", "Of these, the runs added for a study of the band edges with spin–orbit coupling (methods run: r²SCAN, r²SCAN+SOC) used 17 vCPU-minutes.", "A calculation may also rest on runs that weren't added for it."]}}